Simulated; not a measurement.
{"formula": "Na6HF5", "space_group": "C2/m", "property": "refractive index and optical absorption", "method": {"name": "r²SCAN by independent particles, moved to HSE06's gap, without excitons, local fields, phonons or spin–orbit coupling", "program": "dft", "known_error": "In our tests on 54 crystals with direct gaps over 1.2 eV, it missed the refractive index measured below the gap by 3% on average, while Abbe numbers were about a quarter too high, and absorption near the edge was often only half the measured."}, "notes": ["The onsets rest on HSE06's gap, which is too narrow in such halides, and leave out excitons, which lower a real edge and so take back part of that error. In our tests on five, that gap lay from 1.5 eV under the measured edge of absorption to 0.3 above it.", "Coordinates of k are in the reciprocal axes of the conventional cell.", "The remaining notes are on the crystal's structure and ground state.", "The gap in r²SCAN is typically 20 to 30% too narrow, by our tests."], "structure": {"cell": {"a": 5.659, "b": 9.801, "c": 5.659, "beta": 109.49}, "sites": [["Na", "4i", 0.2527, 0, 0.7472], ["Na", "8j", 0.2478, 0.3316, 0.7488], ["H", "2a", 0, 0, 0], ["F", "2d", 0, 0.5, 0.5], ["F", "4g", 0, 0.3334, 0], ["F", "4h", 0, 0.1669, 0.5]], "relaxed_in": "r²SCAN", "starting_structure": "a calculated one from the Alexandria database"}, "values": {"refractive_index_at_long_wavelengths": 1.38, "electronic_permittivity": 1.9, "refractive_index_at_589_nm": 1.39, "birefringence_at_long_wavelengths": 0.0, "birefringence_at_589_nm": 0.0, "abbe_number": 55, "onset_of_direct_absorption_at_1_per_μm_eV": 6.96, "onset_above_band_gap_eV": 0.15, "onset_of_direct_absorption_at_10_per_μm_eV": 7.12, "direct_absorption_at_589_nm_per_μm": 0, "efficiency_of_an_ideal_solar_cell_0.5_μm_thick_by_direct_absorption_percent": 0.0}, "ground_state": {"method": "r²SCAN", "program": "dft", "energy_above_hull_meV_per_atom": 3, "magnetic_order": "none"}, "notes_on_the_results": {"notes": ["Every transition is moved up by 0.81 eV, which makes the least direct gap 6.96 eV, as in HSE06. The band gap in HSE06 is 6.81 eV, and without phonons nothing is absorbed between the two.", "The transition across r²SCAN's least direct gap, at the zone-boundary point k = (0, 0, 0.5), is allowed: its Kane energy 2|p|²/m is 1.95 eV, as a mean over polarisations.", "Some polarisation reaches 1 per μm at 6.96 eV, and at 7.13 eV all of them do, a spread of 0.17 eV. The first polarisation lies perpendicular to the ab plane and the last along a, 88° apart.", "Up to 14 eV, the mean ε₂, smoothed by 0.1 eV, has peaks of 2.0 at 7.3 eV, 2.2 at 9.6 eV and 0.94 at 11.0 eV."]}, "run_times": {"this_property": ["HSE06 single point with band energies (12 atoms, 36 k-points, bands at 4 k-points): 14 s on 16 vCPUs (AMD EPYC).", "r²SCAN single point with independent-particle optics (12 atoms, 5×5×5 k-mesh, 81 bands, k·p interpolation between the k-points): 55 s on 4 vCPUs (Intel Xeon).", "r²SCAN single point with independent-particle optics (12 atoms, 5×5×5 k-mesh, 1 k-point for the optics, 24 empty bands): 16 s on 4 vCPUs (Intel Xeon).", "Together these used 8.5 vCPU-minutes."]}}